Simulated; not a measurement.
{"series": "Zn vacancy at the dislocations of ZnTe", "what_changes": "the dislocation", "about": "These values are gathered from the members' own records, and the series may have further members that aren't given here. A pair of members is compared in the methods that have both. The methods disagree on it if two put it in opposite orders, each by more than any stated margin, and it's otherwise too close to tell if one is within that margin. Signs are counted likewise. A percentage is null where the mean size is within the margin. Agreement between methods doesn't show that they're right.", "quantities": [{"quantity": "the binding energy at the best place found, with the Fermi level at mid-gap unless a note says otherwise, in eV (positive for attraction)", "methods_and_checks": ["Plane-wave PAW DFT, on periodic arrays of dislocations 1 to 4 nm apart. r²SCAN relaxed the structures, and the other methods are single points. This kind of calculation missed its small check against measurements. In Si, r²SCAN binds neutral O 44% and neutral B 90% more strongly than measured, and neutral Au 53% more weakly, though measurements average over sites. A weaker check of sites, mostly against images of nitride alloys, passed with 9 of 10: in eight cases in GaN, AlN and diamond (four from one experiment) r²SCAN puts the solute on the observed side of the core, as its size alone would, and in GaN it picks the dislocation that gathers more Al, but not the one that gathers more Mg. Binding energies in other hosts, and the charge levels, are unchecked."], "members": [{"member": "30° Shockley partial (Te core)", "note": "Its charge is 0 at the core and −2 in the perfect crystal. Its record lists doubts.", "r²SCAN": 0.07, "HSE06": 0.3, "dielectric-dependent r²SCAN hybrid": 0.12}, {"member": "30° Shockley partial (Zn core)", "note": "Its charge is −2 at the core and −2 in the perfect crystal. Its record lists doubts."}, {"member": "perfect screw dislocation (glide set)", "note": "Its charge is −2 at the core and −2 in the perfect crystal.", "r²SCAN": 0.73, "HSE06": 0.74, "dielectric-dependent r²SCAN hybrid": 0.75}]}]}